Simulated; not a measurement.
{"formula": "V2CrGa", "space_group": "Ama2", "property": "relaxed structure and formation energy", "method": {"name": "r²SCAN", "program": "dft", "known_error": "On magnetic metals in our tests, it missed measured formation enthalpies by 0.08 eV per atom and volumes by 2% on average."}, "notes": ["A learned potential took the relaxation's first steps, and DFT finished it. No distortion of lower symmetry was looked for, except any that an order of spins or orbitals brings, so the crystal may be unstable against one.", "The hull is built from a list of measured and predicted phases of these elements, in the same method. Most of those were relaxed by a learned potential and then loosely by DFT, which in a few left the potential's cell as it was.", "In our tests the cohesive energies of 22 transition metals missed by 0.4 eV per atom on average, and a compound carries its elements' errors in proportion.", "The states at the Fermi level are averaged over about 0.1 eV.", "A label such as V1 counts that element's sites, in the structure's order.", "The formation energy is relative to bcc V, antiferromagnetic bcc Cr and α-Ga.", "Our list of phases has no other structure of this formula, so none was compared.", "r²SCAN puts the magnetic metals Cr, Fe and Co too low in energy beside many of their compounds, so one that has been made can seem unstable, most of all where that element is among its competing phases. In our tests, the formation energies of CoSb, Co₂P, Zr₂Co, HfCo₂, FeGe, FeSi and Cr₃Si lay about 0.1 to 0.2 eV per atom above measured ones, but those of Pt's alloys with Cr or Fe (CrPt₃, FePt, FePt₃ and Fe₃Pt) lay about as far below.", "r²SCAN can give a metal moments that are too large, or that the real one lacks, and can choose the wrong order.", "r²SCAN's large moments on V made several metals' volumes over 5% too large in our tests."], "caution": "Some of these results are doubtful; see the notes after them.", "values": {"formation_energy_eV_per_atom": -0.171, "energy_above_hull_meV_per_atom": 31, "cohesive_energy_eV_per_atom": 4.09, "band_gap_eV": 0.0, "states_at_fermi_level_per_eV_per_atom": 0.69, "unenhanced_sommerfeld_coefficient_mJ_per_K2_per_mol_of_atoms": 1.64, "density_g_per_cm3": 6.67, "volume_Å3_per_atom": 13.92, "magnetic_order": "ferrimagnetic", "kind_of_order_is_decided_in_this_method": true, "net_moment_μB_per_formula_unit": 0.51, "dimensions_of_bonding": 3, "is_polar": true, "nearest_neighbours_Å": {"V–Cr": 2.4, "V–V": 2.4, "V–Ga": 2.66}, "neighbours": {"V1": "6 V (2 at 2.40, 2 at 2.94 and 2 at 2.96 Å, the nearest two 180° apart), 4 Ga at 2.69 Å and 4 Cr (2 at 2.90 and 2 at 2.99 Å)", "V2": "4 Cr (1 at 2.40, 1 at 2.42 and 2 at 2.91 Å), 4 Ga (1 at 2.66, 2 at 2.69 and 1 at 2.73 Å) and 6 V (2 at 2.94, 2 at 2.95 and 2 at 2.96 Å)", "Cr": "8 V (2 at 2.40 to 2.42 and 6 at 2.90 to 2.99 Å), 4 Ga (3 at 2.67 and 1 at 2.73 Å) and 2 Cr at 2.99 Å", "Ga": "8 V (1 at 2.66, 6 at 2.69 and 1 at 2.73 Å) and 4 Cr (3 at 2.67 and 1 at 2.73 Å) [icosahedron]"}, "lowest_mixture_of_other_formulas": [{"formula": "V5Ga3", "space_group": "I4/mcm", "share_of_atoms": 0.5, "formation_energy_eV_per_atom": -0.281, "structure_is_from": "Alexandria"}, {"formula": "V3Ga", "space_group": "Pm-3n", "share_of_atoms": 0.25, "formation_energy_eV_per_atom": -0.248, "structure_is_from": "the Materials Project"}, {"formula": "Cr", "share_of_atoms": 0.25}], "energy_above_that_mixture_meV_per_atom": 31}, "structure": {"cell": {"a": 4.792, "b": 6.826, "c": 6.808}, "sites": [["V", "4a", 0, 0, 0], ["V", "4b", 0.25, 0.1267, 0.377], ["Cr", "4b", 0.25, 0.3685, 0.1206], ["Ga", "4b", 0.25, 0.2476, 0.7481]], "relaxed_in": "r²SCAN", "before_relaxation": {"source": "a calculated one from the Open Quantum Materials Database", "space_group": "Ama2", "cell": {"a": 4.68, "b": 6.639, "c": 6.669}, "sites": [["V", "4a", 0, 0, 0], ["V", "4b", 0.25, 0.1261, 0.3785], ["Cr", "4b", 0.25, 0.3743, 0.1253], ["Ga", "4b", 0.25, 0.2483, 0.7509]]}}, "notes_on_the_results": {"notes": ["The relaxed crystal is itself among the listed phases, one from OQMD.", "In its magnetic order, a distortion shifts atoms by up to 0.04 Å, which is averaged out in the structure that is given."]}, "run_times": {"relaxation_and_ground_state": ["The learned potential PET-OMat, first guess at the structure, which DFT may not use (8 atoms): 7 s on 4 vCPUs (AMD EPYC).", "r²SCAN single point, 15 runs (8 atoms): from 18 s (384 k-points, light settings) to 4.3 min (360 k-points, spin-polarised, light settings) on 4 vCPUs, summing to 34 min.", "r²SCAN single point, 28 runs (spin-polarised): from 15 s (8 atoms, 384 k-points, light settings) to 7.1 min (8 atoms, 360 k-points, light settings) on 16 vCPUs, summing to 45 min.", "r²SCAN relaxation, 4 runs (8 atoms, 360 k-points, spin-polarised, 8 steps): 4.6 to 9.3 min each on 16 vCPUs, summing to 25 min.", "r²SCAN relaxation, with its SCF unconverged, 3 runs (8 atoms, 360 k-points, spin-polarised): from 2.6 min (1 step) to 7.1 min (5 steps) on 16 vCPUs, summing to 16 min.", "r²SCAN single point with band energies (8 atoms, 768 k-points, bands at 497 k-points, spin-polarised): 3.0 min on 16 vCPUs (Intel Xeon).", "Together these used 26 vCPU-hours."]}}